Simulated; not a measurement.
{"series": "A molecule breaks one of a surface atom's bonds (the proton's relay: none; the surface: Ge(111), with one H on each top Ge atom; the site: 1; the bond: to *Ge (a back bond); the atom's end groups: (OCH₃); the atom's bonds to the solid: 3)", "what_changes": "the etchant", "about": "These values are gathered from the members' own records, and the series may have further members that aren't given here. A pair of members is compared in the methods that have both. The methods disagree on it if two put it in opposite orders, each by more than any stated margin, and it's otherwise too close to tell if one is within that margin. Signs are counted likewise. A percentage is null where the mean size is within the margin. Agreement between methods doesn't show that they're right.", "quantities": [{"quantity": "the barrier from the lowest earlier minimum on the surface to the saddle, in eV"}, {"quantity": "the largest rise on the whole way from the reactants to the products, any desorption included, in eV"}, {"quantity": "the saddle's energy from the gas, in eV"}, {"quantity": "the adsorption energy, in eV", "methods_and_checks": ["Plane-wave PAW DFT on slabs in the DFT code, with no zero-point terms. A learned potential proposed the structures, r²SCAN+rVV10 converged them, and any other method is a single point on those. Where 17 saddles from the same search were set against experiments, mostly for small molecules on silicon and metals, r²SCAN+rVV10's energy from the gas was off by 0.38 eV on average (70% of their mean size), and too low in 16. Against seven measured activation energies of eliminations from silanes, halodisilanes and germanes in the gas, r²SCAN+rVV10 with zero-point terms was off by 0.18 eV on average (8%), and missed our mark on the changes between like reactions (0.28 eV off, or about 100% of their mean size). On those molecules ωB97M-V (7%) and CCSD(T) (5%) met our marks. The highest step of one atom's removal didn't predict the measured activation energies of eight whole etches of Si and SiO₂, and missed our mark. Three of those, all by halogens or their atoms, had a stage for which no path to a stable product was found, and the other five were off by 0.8 eV on average (about 80%). RPBE has no dispersion term, so can put a state that dispersion binds, as it does a large adsorbed molecule, far too high. The methods' agreement is therefore also counted without it."], "agreement": {"margin": 0.03, "all methods but RPBE": {"on_each_pair's_order": {"agree": 1, "disagree": 0}}, "all methods": {"on_each_pair's_order": {"agree": 1, "disagree": 0}}, "HSE06-D3(BJ) against r²SCAN+rVV10": {"on_each_pair's_order": {"agree": 1, "disagree": 0}, "mean_difference": 0.0, "mean_absolute_difference_as_percent_of_the_mean_size": 3.9}, "rev-vdW-DF2 against r²SCAN+rVV10": {"on_each_pair's_order": {"agree": 1, "disagree": 0}, "mean_difference": 0.025, "mean_absolute_difference_as_percent_of_the_mean_size": 4.9}, "ωB97M-V against r²SCAN+rVV10": {"on_each_pair's_order": {"agree": 1, "disagree": 0}, "mean_difference": 0.045, "mean_absolute_difference_as_percent_of_the_mean_size": 8.8}, "RPBE against r²SCAN+rVV10": {"on_each_pair's_order": {"agree": 1, "disagree": 0}, "mean_difference": 0.3, "mean_absolute_difference_as_percent_of_the_mean_size": 58.8}}}, {"quantity": "the reaction energy, in eV", "methods_and_checks": ["Plane-wave PAW DFT on slabs in the DFT code, with no zero-point terms. A learned potential proposed the structures, r²SCAN+rVV10 converged them, and any other method is a single point on those. Where 17 saddles from the same search were set against experiments, mostly for small molecules on silicon and metals, r²SCAN+rVV10's energy from the gas was off by 0.38 eV on average (70% of their mean size), and too low in 16. Against seven measured activation energies of eliminations from silanes, halodisilanes and germanes in the gas, r²SCAN+rVV10 with zero-point terms was off by 0.18 eV on average (8%), and missed our mark on the changes between like reactions (0.28 eV off, or about 100% of their mean size). On those molecules ωB97M-V (7%) and CCSD(T) (5%) met our marks. The highest step of one atom's removal didn't predict the measured activation energies of eight whole etches of Si and SiO₂, and missed our mark. Three of those, all by halogens or their atoms, had a stage for which no path to a stable product was found, and the other five were off by 0.8 eV on average (about 80%). RPBE has no dispersion term, so can put a state that dispersion binds, as it does a large adsorbed molecule, far too high. The methods' agreement is therefore also counted without it."], "agreement": {"margin": 0.03, "all methods but RPBE": {"on_each_pair's_order": {"agree": 0, "disagree": 0, "too_close_to_tell": 1}}, "all methods": {"on_each_pair's_order": {"agree": 0, "disagree": 1}}, "HSE06-D3(BJ) against r²SCAN+rVV10": {"on_each_pair's_order": {"agree": 0, "disagree": 0, "too_close_to_tell": 1}, "mean_difference": 0.16, "mean_absolute_difference_as_percent_of_the_mean_size": 91.4}, "rev-vdW-DF2 against r²SCAN+rVV10": {"on_each_pair's_order": {"agree": 0, "disagree": 0, "too_close_to_tell": 1}, "mean_difference": 0.085, "mean_absolute_difference_as_percent_of_the_mean_size": 48.6}, "ωB97M-V against r²SCAN+rVV10": {"on_each_pair's_order": {"agree": 0, "disagree": 0, "too_close_to_tell": 1}, "mean_difference": 0.03, "mean_absolute_difference_as_percent_of_the_mean_size": 22.9}, "RPBE against r²SCAN+rVV10": {"on_each_pair's_order": {"agree": 0, "disagree": 0, "too_close_to_tell": 1}, "mean_difference": 0.525, "mean_absolute_difference_as_percent_of_the_mean_size": 300.0}}}]}